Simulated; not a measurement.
{"formula": "SmMg2H7", "space_group": "P4_12_12", "property": "infrared spectrum", "method": {"name": "r²SCAN, from the harmonic vibrations at Γ and the Born charges", "program": "our DFT code", "known_error": "In our tests of r²SCAN on 200 measured infrared and Raman lines of 41 crystals, half of the frequencies were within 1.6% and nine in ten within 7%, soft ones worst, but no intensity was compared with a measurement; none of those tests used our PAW files with 4f in the core."}, "notes": ["By symmetry, the optical modes are 14A1 + 16B1 + 14B2, seen in Raman spectra alone; 15A2, seen in infrared spectra alone; and 29E, seen in both Raman and infrared spectra.", "Only a few kinds of bond are examined in naming a mode's motion, so it may also stretch others.", "The lines are at their harmonic, transverse frequencies. Stability away from Γ wasn't calculated. Intensities are areas, averaged over directions and for a mole of the formula as it's written. A relative one has the largest as 100, and is null where symmetry forbids the line. Brackets give the direction of the field that is absorbed. Only the main shares of the kinetic energy are given.", "The remaining notes are on the crystal's structure and ground state.", "Sm is calculated as trivalent, with its 4f electrons held in the core, so their moment and levels are left out. Its PAW file is pslibrary's, regenerated with an added f projector that was set by agreement with VASP.", "Sm's empty 4f level may really lie below the conduction band, and narrow the gap.", "The gap in r²SCAN is usually too narrow, unless a real 4f level lies inside it."], "values": {"infrared_active_lines": 44, "strongest_line_cm-1": 564, "its_intensity_km_per_mol": 6386, "total_intensity_km_per_mol": 26784, "highest_polar_longitudinal_frequency_cm-1": 1372, "lines": [{"frequency_cm-1": 43, "symmetry": "B1", "relative_intensity": null, "raman_active": true, "kinetic_energy": "Sm 93%"}, {"frequency_cm-1": 88, "symmetry": "A1", "relative_intensity": null, "raman_active": true, "kinetic_energy": "Sm 95%"}, {"frequency_cm-1": 95, "symmetry": "A2 (∥ c)", "relative_intensity": 0, "raman_active": false, "kinetic_energy": "Sm 79%, Mg 19%"}, {"frequency_cm-1": 100, "symmetry": "E (⊥ c)", "relative_intensity": 0, "raman_active": true, "kinetic_energy": "Sm 95%"}, {"frequency_cm-1": 106, "symmetry": "B2", "relative_intensity": null, "raman_active": true, "kinetic_energy": "Sm 85%"}, {"frequency_cm-1": 111, "symmetry": "B1", "relative_intensity": null, "raman_active": true, "kinetic_energy": "Mg 70%, Sm 18%"}, {"frequency_cm-1": 116, "symmetry": "B1", "relative_intensity": null, "raman_active": true, "kinetic_energy": "Sm 81%, Mg 17%"}, {"frequency_cm-1": 120, "symmetry": "E (⊥ c)", "relative_intensity": 0, "raman_active": true, "kinetic_energy": "Sm 94%"}, {"frequency_cm-1": 133, "symmetry": "A2 (∥ c)", "relative_intensity": 0, "raman_active": false, "kinetic_energy": "Mg 68%, Sm 29%"}, {"frequency_cm-1": 167, "symmetry": "E (⊥ c)", "relative_intensity": 0, "raman_active": true, "kinetic_energy": "Mg 91%"}, {"frequency_cm-1": 173, "symmetry": "E (⊥ c)", "relative_intensity": 0, "raman_active": true, "kinetic_energy": "Mg 78%, Sm 20%"}, {"frequency_cm-1": 180, "symmetry": "A1", "relative_intensity": null, "raman_active": true, "kinetic_energy": "Mg 98%"}, {"frequency_cm-1": 184, "symmetry": "B1", "relative_intensity": null, "raman_active": true, "kinetic_energy": "Mg 93%"}, {"frequency_cm-1": 187, "symmetry": "A1", "relative_intensity": null, "raman_active": true, "kinetic_energy": "Mg 94%"}, {"frequency_cm-1": 229, "symmetry": "E (⊥ c)", "relative_intensity": 0, "raman_active": true, "kinetic_energy": "Mg 96%"}, {"frequency_cm-1": 239, "symmetry": "B2", "relative_intensity": null, "raman_active": true, "kinetic_energy": "Mg 84%"}, {"frequency_cm-1": 242, "symmetry": "A2 (∥ c)", "relative_intensity": 1, "raman_active": false, "kinetic_energy": "Mg 80%, Sm 15%"}, {"frequency_cm-1": 246, "symmetry": "B1", "relative_intensity": null, "raman_active": true, "kinetic_energy": "Mg 97%"}, {"frequency_cm-1": 248, "symmetry": "E (⊥ c)", "relative_intensity": 0, "raman_active": true, "kinetic_energy": "Mg 92%"}, {"frequency_cm-1": 268, "symmetry": "B2", "relative_intensity": null, "raman_active": true, "kinetic_energy": "Mg 97%"}, {"frequency_cm-1": 276, "symmetry": "E (⊥ c)", "relative_intensity": 0, "raman_active": true, "kinetic_energy": "Mg 94%"}, {"frequency_cm-1": 284, "symmetry": "A2 (∥ c)", "relative_intensity": 0, "raman_active": false, "kinetic_energy": "Mg 97%"}, {"frequency_cm-1": 285, "symmetry": "A1", "relative_intensity": null, "raman_active": true, "kinetic_energy": "Mg 97%"}, {"frequency_cm-1": 318, "symmetry": "E (⊥ c)", "relative_intensity": 0, "raman_active": true, "kinetic_energy": "Mg 98%"}, {"frequency_cm-1": 371, "symmetry": "B2", "relative_intensity": null, "raman_active": true, "kinetic_energy": "Mg 99%"}, {"frequency_cm-1": 410, "symmetry": "B1", "relative_intensity": null, "raman_active": true, "kinetic_energy": "H 85%"}, {"frequency_cm-1": 476, "symmetry": "A2 (∥ c)", "relative_intensity": 61, "raman_active": false, "kinetic_energy": "H 96%"}, {"frequency_cm-1": 523, "symmetry": "E (⊥ c)", "relative_intensity": 32, "raman_active": true, "kinetic_energy": "H 97%"}, {"frequency_cm-1": 545, "symmetry": "A1", "relative_intensity": null, "raman_active": true, "kinetic_energy": "H 100%", "motion": "stretches Mg–H"}, {"frequency_cm-1": 564, "symmetry": "E (⊥ c)", "relative_intensity": 100, "raman_active": true, "kinetic_energy": "H 96%"}, {"frequency_cm-1": 615, "symmetry": "B1", "relative_intensity": null, "raman_active": true, "kinetic_energy": "H 98%"}, {"frequency_cm-1": 615, "symmetry": "A2 (∥ c)", "relative_intensity": 4, "raman_active": false, "kinetic_energy": "H 96%"}, {"frequency_cm-1": 622, "symmetry": "A1", "relative_intensity": null, "raman_active": true, "kinetic_energy": "H 97%"}, {"frequency_cm-1": 642, "symmetry": "A2 (∥ c)", "relative_intensity": 21, "raman_active": false, "kinetic_energy": "H 99%", "motion": "stretches Mg–H"}, {"frequency_cm-1": 688, "symmetry": "B2", "relative_intensity": null, "raman_active": true, "kinetic_energy": "H 98%"}, {"frequency_cm-1": 714, "symmetry": "E (⊥ c)", "relative_intensity": 7, "raman_active": true, "kinetic_energy": "H 99%"}, {"frequency_cm-1": 737, "symmetry": "E (⊥ c)", "relative_intensity": 72, "raman_active": true, "kinetic_energy": "H 98%", "motion": "stretches Mg–H"}, {"frequency_cm-1": 756, "symmetry": "A1", "relative_intensity": null, "raman_active": true, "kinetic_energy": "H 99%"}, {"frequency_cm-1": 766, "symmetry": "B1", "relative_intensity": null, "raman_active": true, "kinetic_energy": "H 99%", "motion": "stretches Mg–H"}, {"frequency_cm-1": 772, "symmetry": "E (⊥ c)", "relative_intensity": 0, "raman_active": true, "kinetic_energy": "H 99%"}, {"frequency_cm-1": 792, "symmetry": "B2", "relative_intensity": null, "raman_active": true, "kinetic_energy": "H 99%"}, {"frequency_cm-1": 797, "symmetry": "E (⊥ c)", "relative_intensity": 7, "raman_active": true, "kinetic_energy": "H 99%", "motion": "stretches Mg–H"}, {"frequency_cm-1": 825, "symmetry": "A2 (∥ c)", "relative_intensity": 14, "raman_active": false, "kinetic_energy": "H 99%"}, {"frequency_cm-1": 839, "symmetry": "B2", "relative_intensity": null, "raman_active": true, "kinetic_energy": "H 99%", "motion": "stretches Mg–H"}, {"frequency_cm-1": 844, "symmetry": "A1", "relative_intensity": null, "raman_active": true, "kinetic_energy": "H 100%", "motion": "stretches Mg–H"}, {"frequency_cm-1": 847, "symmetry": "B1", "relative_intensity": null, "raman_active": true, "kinetic_energy": "H 100%", "motion": "stretches Mg–H"}, {"frequency_cm-1": 848, "symmetry": "E (⊥ c)", "relative_intensity": 10, "raman_active": true, "kinetic_energy": "H 99%", "motion": "stretches Mg–H"}, {"frequency_cm-1": 872, "symmetry": "A2 (∥ c)", "relative_intensity": 14, "raman_active": false, "kinetic_energy": "H 97%", "motion": "stretches Mg–H"}, {"frequency_cm-1": 895, "symmetry": "E (⊥ c)", "relative_intensity": 21, "raman_active": true, "kinetic_energy": "H 99%"}, {"frequency_cm-1": 965, "symmetry": "E (⊥ c)", "relative_intensity": 0, "raman_active": true, "kinetic_energy": "H 100%", "motion": "stretches Mg–H"}, {"frequency_cm-1": 967, "symmetry": "B1", "relative_intensity": null, "raman_active": true, "kinetic_energy": "H 100%"}, {"frequency_cm-1": 972, "symmetry": "A2 (∥ c)", "relative_intensity": 23, "raman_active": false, "kinetic_energy": "H 99%", "motion": "stretches Mg–H"}, {"frequency_cm-1": 978, "symmetry": "A1", "relative_intensity": null, "raman_active": true, "kinetic_energy": "H 99%"}, {"frequency_cm-1": 994, "symmetry": "B2", "relative_intensity": null, "raman_active": true, "kinetic_energy": "H 99%", "motion": "stretches Mg–H"}, {"frequency_cm-1": 1005, "symmetry": "E (⊥ c)", "relative_intensity": 6, "raman_active": true, "kinetic_energy": "H 100%"}, {"frequency_cm-1": 1023, "symmetry": "A2 (∥ c)", "relative_intensity": 0, "raman_active": false, "kinetic_energy": "H 100%", "motion": "stretches Mg–H"}, {"frequency_cm-1": 1026, "symmetry": "B2", "relative_intensity": null, "raman_active": true, "kinetic_energy": "H 99%"}, {"frequency_cm-1": 1040, "symmetry": "B1", "relative_intensity": null, "raman_active": true, "kinetic_energy": "H 100%"}, {"frequency_cm-1": 1053, "symmetry": "E (⊥ c)", "relative_intensity": 9, "raman_active": true, "kinetic_energy": "H 99%", "motion": "stretches Mg–H"}, {"frequency_cm-1": 1064, "symmetry": "E (⊥ c)", "relative_intensity": 4, "raman_active": true, "kinetic_energy": "H 100%", "motion": "stretches Mg–H"}, {"frequency_cm-1": 1068, "symmetry": "A1", "relative_intensity": null, "raman_active": true, "kinetic_energy": "H 99%", "motion": "stretches Mg–H"}, {"frequency_cm-1": 1075, "symmetry": "B2", "relative_intensity": null, "raman_active": true, "kinetic_energy": "H 99%", "motion": "stretches Mg–H"}, {"frequency_cm-1": 1078, "symmetry": "E (⊥ c)", "relative_intensity": 0, "raman_active": true, "kinetic_energy": "H 100%", "motion": "stretches Mg–H"}, {"frequency_cm-1": 1084, "symmetry": "B1", "relative_intensity": null, "raman_active": true, "kinetic_energy": "H 100%", "motion": "stretches Mg–H"}, {"frequency_cm-1": 1105, "symmetry": "A2 (∥ c)", "relative_intensity": 0, "raman_active": false, "kinetic_energy": "H 100%", "motion": "stretches Mg–H"}, {"frequency_cm-1": 1106, "symmetry": "A1", "relative_intensity": null, "raman_active": true, "kinetic_energy": "H 100%", "motion": "stretches Mg–H"}, {"frequency_cm-1": 1135, "symmetry": "E (⊥ c)", "relative_intensity": 1, "raman_active": true, "kinetic_energy": "H 100%", "motion": "stretches Mg–H"}, {"frequency_cm-1": 1137, "symmetry": "B1", "relative_intensity": null, "raman_active": true, "kinetic_energy": "H 99%", "motion": "stretches Mg–H"}, {"frequency_cm-1": 1140, "symmetry": "E (⊥ c)", "relative_intensity": 1, "raman_active": true, "kinetic_energy": "H 99%", "motion": "stretches Mg–H"}, {"frequency_cm-1": 1185, "symmetry": "B2", "relative_intensity": null, "raman_active": true, "kinetic_energy": "H 100%"}, {"frequency_cm-1": 1191, "symmetry": "E (⊥ c)", "relative_intensity": 0, "raman_active": true, "kinetic_energy": "H 99%", "motion": "stretches Mg–H"}, {"frequency_cm-1": 1193, "symmetry": "A1", "relative_intensity": null, "raman_active": true, "kinetic_energy": "H 99%", "motion": "stretches Mg–H"}, {"frequency_cm-1": 1218, "symmetry": "A2 (∥ c)", "relative_intensity": 3, "raman_active": false, "kinetic_energy": "H 99%", "motion": "stretches Mg–H"}, {"frequency_cm-1": 1222, "symmetry": "B1", "relative_intensity": null, "raman_active": true, "kinetic_energy": "H 99%", "motion": "stretches Mg–H"}, {"frequency_cm-1": 1223, "symmetry": "E (⊥ c)", "relative_intensity": 0, "raman_active": true, "kinetic_energy": "H 100%", "motion": "stretches Mg–H"}, {"frequency_cm-1": 1245, "symmetry": "A1", "relative_intensity": null, "raman_active": true, "kinetic_energy": "H 100%", "motion": "stretches Mg–H"}, {"frequency_cm-1": 1251, "symmetry": "B2", "relative_intensity": null, "raman_active": true, "kinetic_energy": "H 100%", "motion": "stretches Mg–H"}, {"frequency_cm-1": 1272, "symmetry": "B1", "relative_intensity": null, "raman_active": true, "kinetic_energy": "H 100%", "motion": "stretches Mg–H"}, {"frequency_cm-1": 1272, "symmetry": "E (⊥ c)", "relative_intensity": 1, "raman_active": true, "kinetic_energy": "H 100%", "motion": "stretches Mg–H"}, {"frequency_cm-1": 1278, "symmetry": "B2", "relative_intensity": null, "raman_active": true, "kinetic_energy": "H 100%", "motion": "stretches Mg–H"}, {"frequency_cm-1": 1288, "symmetry": "B2", "relative_intensity": null, "raman_active": true, "kinetic_energy": "H 100%"}, {"frequency_cm-1": 1289, "symmetry": "E (⊥ c)", "relative_intensity": 1, "raman_active": true, "kinetic_energy": "H 99%", "motion": "stretches Mg–H"}, {"frequency_cm-1": 1302, "symmetry": "A2 (∥ c)", "relative_intensity": 0, "raman_active": false, "kinetic_energy": "H 100%", "motion": "stretches Mg–H"}, {"frequency_cm-1": 1306, "symmetry": "E (⊥ c)", "relative_intensity": 0, "raman_active": true, "kinetic_energy": "H 100%", "motion": "stretches Mg–H"}, {"frequency_cm-1": 1341, "symmetry": "A1", "relative_intensity": null, "raman_active": true, "kinetic_energy": "H 100%", "motion": "stretches Mg–H"}, {"frequency_cm-1": 1347, "symmetry": "A2 (∥ c)", "relative_intensity": 1, "raman_active": false, "kinetic_energy": "H 100%", "motion": "stretches Mg–H"}, {"frequency_cm-1": 1353, "symmetry": "B1", "relative_intensity": null, "raman_active": true, "kinetic_energy": "H 100%", "motion": "stretches Mg–H"}, {"frequency_cm-1": 1369, "symmetry": "E (⊥ c)", "relative_intensity": 0, "raman_active": true, "kinetic_energy": "H 100%", "motion": "stretches Mg–H"}]}, "structure": {"cell": {"a": 6.198, "c": 9.351}, "sites": [["Sm", "4a", 0.2275, 0.2275, 0], ["Mg", "8b", 0.0302, 0.738, 0.9006], ["H", "4a", 0.7462, 0.7462, 0], ["H", "8b", 0.0261, 0.9615, 0.3777], ["H", "8b", 0.065, 0.4233, 0.824], ["H", "8b", 0.1586, 0.6909, 0.5041]], "relaxed_in": "r²SCAN", "starting_structure": "a calculated one from the Materials Project"}, "ground_state": {"method": "r²SCAN", "program": "our DFT code", "energy_above_hull_meV_per_atom": 33, "magnetic_order_without_4f_moments": "none"}, "notes_on_the_results": {"notes": ["The Born charges, as means over directions and each element's atoms, are 3.56 for Sm, 2.06 for Mg and −1.10 for H. A line's dipole needn't follow from the mean Born charges, since their principal values run from −1.47 to −0.77 for H."]}, "run_times": {"this_property": ["Our DFT code, r²SCAN DFPT Γ-point phonons, permittivity and Born charges with their ground state (40 atoms, 36 k-points, 144-point k-mesh for the field's response in a reduced basis): 6.1 min on 16 vCPUs (AMD EPYC)."]}}